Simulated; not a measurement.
{"formula": "CoAu3Zn4", "space_group": "P4/mmm", "property": "magnetic moments under pressure", "method": {"name": "r²SCAN, from cells of slightly less and more volume with the shape and atoms relaxed, at 0 K", "program": "dft", "known_error": "In our tests of r²SCAN on three strongly magnetic metals, the net moment's fall with pressure was within 12% of the measured one in two of them, but three times too small in YFe₂, and in 29 crystals whose d ln m/d ln V was 1 or more, another meta-GGA found no magnetic order in half, and typically differed by a factor of two in the rest."}, "notes": ["The values leave out spin–orbit coupling.", "The remaining notes are on the crystal's structure and ground state.", "r²SCAN puts the magnetic metals Cr, Fe and Co too low in energy beside many of their compounds, so one that has been made can seem unstable, most of all where that element is among its competing phases.", "r²SCAN can give a metal moments that are too large, or that the real one lacks, and can choose the wrong order."], "structure": {"cell": {"a": 3.058, "c": 12.616}, "sites": [["Co", "1a", 0, 0, 0], ["Au", "1b", 0, 0, 0.5], ["Au", "2g", 0, 0, 0.2353], ["Zn", "2h", 0.5, 0.5, 0.1045], ["Zn", "2h", 0.5, 0.5, 0.3678]], "relaxed_in": "r²SCAN", "starting_structure": "a calculated one from the Alexandria database"}, "values": {"log_moment_slope_with_log_volume": 1.0, "hydrostatic_bulk_modulus_GPa": 134}, "ground_state": {"method": "r²SCAN", "program": "dft", "energy_above_hull_meV_per_atom": 39, "magnetic_order": "antiferromagnetic"}, "notes_on_the_results": {"notes": ["With 2% less and more volume (steps of 0.02 in ln V), and the shape and atoms relaxed, in the same magnetic order, the pressure changes by +2.83 and −2.54 GPa, which is a bulk modulus of 134 GPa. Each 1% of volume changes a by 0.34% and c by 0.33%.", "The integral of the spin density's size, which is 0.23 μB per atom, changes by −2.10% when squeezed and by +1.92% when stretched, so d ln m/d ln V is 1.00."]}, "run_times": {"this_property": ["r²SCAN relaxation in a fixed cell, 5 runs (16 atoms, 384 k-points, spin-polarised): from 18 s to 48 s (both of those: 3 steps) on 16 vCPUs, summing to 2.4 min."]}}